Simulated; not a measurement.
{"material": "amorphous SiO₂/largely crystalline HfO₂ with an oxide layer of 75% Ta and 25% Li", "family": "dipole layers between amorphous silica and largely crystalline hafnia", "design": {"dopant": "Li", "codopant": "Ta", "share": 75}, "added_cations_1e14_per_cm2": {"Li": 1.81, "Ta": 5.44}, "method": "Learned potentials made this structure. NEP89 quenched the two films, and PET-MAD relaxed them, and then, with every mass set to 25 u, melted the middle of the stack at 5000 K, held it at 3200 K for 4.5 ps, cooled it to 1400 K in 9 ps and then to 100 K, and relaxed it. r²SCAN at 500 eV (PAW, Γ point, dipole correction) then relaxed it for up to 12 steps, towards 0.12 eV/Å. Atoms tagged 0 stayed where the potentials put them, and those tagged 2 moved as one body. The undoped stacks' and crystalline oxides' values were calculated beforehand in the DFT code, with the same PAW files. A threshold shift is the vacuum step of a blank, which is the same stack with a layer of HfO₂, less this stack's.", "check_against_measurements": "This method missed its check: for six elements, differences between mean shifts were 0.32 V off, where 0.25 was allowed and predicting no change gives 0.44. That supports a large change's direction, and not its size. The other quantities are unchecked. No measured shift was compared for Li.", "limits": "There is no silicon channel, gate metal or fixed charge, and the layer was put at the interface by hand. The potentials have no explicit long-range electrostatics. PET-MAD's energies favour large dipoles more than r²SCAN's do, so it probably exaggerates differences between layers. The slab's free faces can set its gap. The melt's height is fixed by an assumed volume for each oxide, which the added thickness mostly repeats.", "note": "This is one small glass. Its step scatters from glass to glass by 0.6 to 1.2 V, depending on the layer, so only the mean of many is a prediction. A state's shares are as the DFT code divides it among the atoms, and another division would give other shares.", "zero_of_the_shifts": "The blank only adds HfO₂ to HfO₂, which should shift nothing, yet its vacuum step lies 0.26 ± 0.05 V from that of the stack with no layer, for an unknown cause. So the zero of these shifts is unsure by about that much, and those from the blank were mostly more negative than the measured ones.", "threshold_shift_of_all_cells_V": {"mean": -0.517, "standard_error": 0.08, "cells": 126, "mean_from_the_stack_with_no_layer": -0.257}, "r2SCAN": {"vacuum_step_hafnia_less_silica_eV": -1.082, "slab_gap_eV": 4.02, "highest_filled_state_shares": {"Si": 0.0, "O": 0.95, "Hf": 0.03, "Li": 0.0, "Ta": 0.02}, "lowest_empty_state_shares": {"Si": 0.01, "O": 0.35, "Hf": 0.07, "Li": 0.0, "Ta": 0.56}, "threshold_shift_V": 0.461, "largest_force_left_eV_per_angstrom": 0.075, "dopants": {"Li": {"effective_coordination_number": 3.11, "oxygen_bond_angstrom": 2.045, "share_of_its_oxygens_on_Si": 0.57, "share_of_its_oxygens_on_Hf": 0.43}, "Ta": {"effective_coordination_number": 4.84, "oxygen_bond_angstrom": 1.926, "share_of_its_oxygens_on_Si": 0.32, "share_of_its_oxygens_on_Hf": 0.52}}, "Si_O_Si_bridges": 42, "oxygens_on_one_Si": 12, "O_O_bonds": 0}, "structure_from_the_learned_potentials": {"cell_angstrom": [10.5, 10.5, 30.0], "elements": "Si O O Si Si O O O O Si O O O Si O Si O Si O O O O Si O Si Si Si Si O O Si O O O Si Si Si Si O O O O Si O O O Si O O O O O O O O Si O O O O O O O O O Si O Si O Si O Si O O O Hf O O Hf O Hf Hf Hf O O Hf Hf O Hf O O O Hf O Hf O O O O O Hf Hf O O Hf O Hf O O O O O O Hf Hf O O Hf O O O O O Hf O Hf O O O Hf O Hf O O O Hf Hf O O Hf O O O O Li O O Ta Ta O O O Ta O O Ta O O O O Ta O O O O Ta O Li", "tags": "011110101110101011011100011100110011010010000101001111111101111000100001212211212121211222211211112122212211112111122122121122222212211212112121111111111111111111111111", "positions_angstrom": [[6.169, 8.598, 8.826], [0.848, 10.405, 11.647], [9.981, 3.175, 10.037], [9.912, 10.054, 11.061], [8.079, 6.024, 11.642], [3.147, 6.063, 7.067], [10.281, 3.077, 15.398], [7.966, 6.501, 6.324], [5.516, 7.886, 10.206], [9.01, 8.105, 13.068], [7.944, 6.817, 13.076], [3.481, 0.656, 8.487], [6.771, 5.643, 10.747], [1.668, 5.991, 7.757], [5.108, 6.056, 12.489], [1.436, 3.488, 6.458], [9.833, 5.189, 17.191], [1.848, 0.26, 12.848], [7.749, 8.847, 9.018], [0.941, 0.968, 13.989], [5.004, 1.274, 10.509], [2.17, 3.163, 14.26], [9.06, 3.06, 6.804], [9.16, 4.525, 7.448], [2.323, 1.757, 8.675], [10.436, 3.975, 11.369], [4.975, 4.532, 13.062], [2.35, 6.045, 10.7], [2.502, 4.258, 5.445], [5.231, 5.897, 5.667], [9.007, 8.018, 9.554], [9.128, 4.841, 11.762], [0.892, 1.212, 9.196], [1.892, 6.64, 9.237], [5.3, 6.386, 10.876], [0.671, 2.557, 14.144], [6.396, 6.218, 6.811], [9.284, 6.252, 18.246], [6.425, 4.864, 7.748], [9.197, 1.808, 7.837], [3.439, 7.626, 15.183], [5.918, 7.503, 7.667], [6.14, 3.351, 7.171], [2.119, 2.193, 7.122], [5.834, 2.175, 8.241], [2.897, 2.685, 9.914], [3.899, 4.96, 6.094], [2.416, 6.963, 12.044], [10.445, 3.09, 5.863], [4.702, 3.563, 6.422], [10.417, 6.244, 19.42], [3.002, 1.223, 12.228], [1.285, 4.846, 11.067], [0.124, 3.038, 12.676], [3.934, 5.715, 10.3], [3.809, 2.174, 11.19], [4.344, 3.477, 12.002], [9.096, 0.773, 10.364], [7.493, 2.953, 6.289], [4.157, 4.711, 14.457], [8.796, 7.288, 10.956], [10.219, 9.021, 9.827], [8.89, 9.468, 12.165], [9.209, 6.753, 8.655], [0.376, 6.528, 6.837], [5.028, 0.92, 8.905], [2.586, 9.344, 17.189], [9.854, 1.72, 9.32], [5.696, 10.062, 8.405], [9.309, 6.097, 7.207], [1.32, 4.409, 7.818], [2.631, 4.518, 14.984], [7.311, 10.173, 22.737], [7.657, 1.962, 15.986], [2.058, 2.438, 24.503], [5.562, 3.809, 23.028], [4.263, 1.38, 18.522], [9.272, 7.709, 17.552], [3.813, 6.393, 24.13], [0.258, 9.409, 19.065], [2.061, 3.808, 23.03], [5.457, 10.166, 19.251], [9.06, 9.06, 23.03], [2.491, 9.4, 13.469], [5.564, 5.248, 24.554], [7.314, 2.307, 20.345], [0.519, 7.906, 20.424], [7.31, 7.648, 22.546], [0.313, 6.394, 24.13], [0.308, 7.646, 22.546], [9.061, 7.689, 24.503], [2.334, 6.614, 17.812], [1.478, 0.23, 17.934], [5.563, 10.498, 24.553], [1.824, 4.955, 18.957], [5.527, 6.28, 20.337], [9.049, 8.528, 20.819], [9.024, 3.468, 20.932], [2.058, 7.688, 24.505], [7.801, 6.138, 19.006], [2.06, 9.058, 23.032], [7.313, 6.394, 24.129], [3.806, 7.646, 22.547], [1.969, 3.584, 20.867], [0.311, 1.145, 24.128], [0.311, 10.172, 22.74], [0.147, 2.311, 20.327], [7.086, 0.928, 18.82], [0.189, 10.41, 16.415], [8.737, 8.703, 14.552], [0.307, 2.396, 22.544], [5.545, 8.808, 20.979], [9.88, 1.436, 18.336], [9.267, 3.169, 17.238], [7.157, 7.565, 20.464], [9.061, 10.498, 24.554], [3.805, 2.396, 22.544], [6.01, 4.95, 18.78], [0.313, 4.924, 22.74], [2.062, 10.497, 24.554], [2.184, 6.296, 20.434], [5.558, 2.439, 24.499], [2.196, 8.824, 20.976], [3.812, 7.45, 20.534], [2.064, 5.246, 24.555], [3.812, 1.145, 24.128], [9.058, 2.439, 24.499], [3.812, 4.923, 22.74], [5.559, 7.689, 24.502], [9.062, 3.81, 23.028], [5.35, 1.068, 20.74], [7.312, 1.146, 24.126], [3.81, 10.172, 22.74], [1.942, 1.22, 19.815], [0.378, 3.584, 18.729], [5.561, 9.06, 23.029], [3.695, 2.303, 20.358], [7.307, 2.398, 22.543], [5.676, 3.634, 20.535], [8.8, 10.212, 19.043], [9.062, 5.248, 24.554], [9.0, 0.908, 20.642], [7.312, 4.925, 22.738], [5.067, 6.496, 17.684], [10.225, 5.221, 15.32], [7.15, 8.952, 19.095], [2.712, 4.271, 16.58], [3.652, 7.72, 17.137], [6.53, 3.428, 15.51], [5.325, 9.746, 17.158], [6.1, 10.006, 14.524], [1.609, 5.67, 14.51], [1.82, 7.547, 13.865], [6.345, 3.855, 13.642], [7.634, 3.533, 18.605], [9.733, 8.89, 16.116], [0.708, 7.931, 15.411], [7.895, 4.48, 15.965], [5.082, 1.816, 15.872], [3.608, 3.813, 18.865], [6.504, 0.204, 16.093], [2.247, 1.734, 16.815], [5.443, 3.979, 17.01], [4.062, 8.613, 18.986], [0.07, 7.624, 13.011], [3.816, 2.62, 17.134], [8.143, 9.956, 16.826], [4.356, 9.212, 14.262]]}, "structure_after_r2SCAN": {"cell_angstrom": [10.5, 10.5, 30.0], "elements": "Si O O Si Si O O O O Si O O O Si O Si O Si O O O O Si O Si Si Si Si O O Si O O O Si Si Si Si O O O O Si O O O Si O O O O O O O O Si O O O O O O O O O Si O Si O Si O Si O O O Hf O O Hf O Hf Hf Hf O O Hf Hf O Hf O O O Hf O Hf O O O O O Hf Hf O O Hf O Hf O O O O O O Hf Hf O O Hf O O O O O Hf O Hf O O O Hf O Hf O O O Hf Hf O O Hf O O O O Li O O Ta Ta O O O Ta O O Ta O O O O Ta O O O O Ta O Li", "tags": "011110101110101011011100011100110011010010000101001111111101111000100001212211212121211222211211112122212211112111122122121122222212211212112121111111111111111111111111", "positions_angstrom": [[6.169, 8.598, 8.826], [0.806, 10.454, 11.661], [9.981, 3.184, 10.019], [9.888, 10.063, 11.061], [8.063, 6.035, 11.654], [3.147, 6.063, 7.067], [10.298, 3.192, 15.353], [7.966, 6.501, 6.324], [5.508, 7.9, 10.195], [8.997, 8.142, 13.073], [7.952, 6.838, 13.086], [3.481, 0.656, 8.487], [6.746, 5.646, 10.77], [1.668, 5.991, 7.757], [5.064, 6.137, 12.476], [1.436, 3.488, 6.458], [9.817, 5.358, 17.139], [1.844, 0.329, 12.823], [7.749, 8.847, 9.018], [0.98, 1.045, 13.99], [5.004, 1.301, 10.503], [2.168, 3.276, 14.206], [9.06, 3.06, 6.804], [9.16, 4.525, 7.448], [2.323, 1.757, 8.675], [10.427, 3.994, 11.347], [4.978, 4.598, 13.019], [2.347, 6.056, 10.698], [2.502, 4.258, 5.445], [5.231, 5.897, 5.667], [9.004, 8.018, 9.556], [9.119, 4.856, 11.752], [0.892, 1.212, 9.196], [1.892, 6.64, 9.237], [5.282, 6.408, 10.864], [0.684, 2.632, 14.117], [6.396, 6.218, 6.811], [9.306, 6.422, 18.208], [6.425, 4.864, 7.748], [9.197, 1.808, 7.837], [3.461, 7.735, 15.124], [5.918, 7.503, 7.667], [6.14, 3.351, 7.171], [2.119, 2.193, 7.122], [5.834, 2.175, 8.241], [2.909, 2.72, 9.878], [3.899, 4.96, 6.094], [2.412, 7.009, 12.011], [10.445, 3.09, 5.863], [4.702, 3.563, 6.422], [10.442, 6.424, 19.377], [2.983, 1.291, 12.188], [1.281, 4.862, 11.062], [0.123, 3.046, 12.639], [3.929, 5.716, 10.283], [3.817, 2.224, 11.163], [4.355, 3.527, 11.971], [9.079, 0.773, 10.345], [7.493, 2.953, 6.289], [4.175, 4.759, 14.425], [8.762, 7.294, 10.95], [10.217, 9.017, 9.844], [8.845, 9.487, 12.15], [9.209, 6.753, 8.655], [0.376, 6.528, 6.837], [5.028, 0.92, 8.905], [2.625, 9.528, 17.108], [9.854, 1.72, 9.32], [5.696, 10.062, 8.405], [9.309, 6.097, 7.207], [1.32, 4.409, 7.818], [2.631, 4.624, 14.937], [7.335, 10.423, 22.667], [7.673, 2.156, 15.948], [2.081, 2.688, 24.432], [5.585, 4.059, 22.957], [4.282, 1.574, 18.478], [9.303, 7.881, 17.522], [3.837, 6.643, 24.06], [0.29, 9.595, 18.983], [2.085, 4.058, 22.959], [5.49, 10.375, 19.184], [9.084, 9.309, 22.96], [2.516, 9.473, 13.412], [5.588, 5.497, 24.483], [7.344, 2.526, 20.282], [0.556, 8.109, 20.354], [7.334, 7.897, 22.475], [0.337, 6.644, 24.06], [0.332, 7.896, 22.475], [9.085, 7.939, 24.433], [2.31, 6.793, 17.726], [1.516, 0.415, 17.855], [5.587, 10.748, 24.482], [1.849, 5.14, 18.911], [5.546, 6.507, 20.265], [9.075, 8.744, 20.739], [9.053, 3.701, 20.855], [2.082, 7.938, 24.435], [7.823, 6.326, 18.96], [2.084, 9.308, 22.961], [7.337, 6.644, 24.059], [3.83, 7.896, 22.476], [1.992, 3.82, 20.793], [0.335, 1.395, 24.057], [0.335, 10.422, 22.669], [0.17, 2.525, 20.266], [7.124, 1.126, 18.78], [0.218, 10.564, 16.365], [8.728, 8.76, 14.548], [0.331, 2.646, 22.473], [5.573, 9.037, 20.909], [9.921, 1.624, 18.284], [9.29, 3.33, 17.198], [7.182, 7.78, 20.397], [9.085, 10.747, 24.483], [3.828, 2.646, 22.474], [6.022, 5.156, 18.727], [0.337, 5.173, 22.67], [2.086, 10.746, 24.484], [2.223, 6.526, 20.347], [5.582, 2.689, 24.428], [2.217, 9.051, 20.9], [3.844, 7.679, 20.471], [2.088, 5.496, 24.484], [3.835, 1.395, 24.058], [9.082, 2.689, 24.429], [3.835, 5.172, 22.67], [5.583, 7.939, 24.431], [9.085, 4.06, 22.957], [5.377, 1.291, 20.683], [7.336, 1.396, 24.056], [3.834, 10.422, 22.67], [1.96, 1.437, 19.756], [0.412, 3.776, 18.657], [5.584, 9.31, 22.959], [3.716, 2.509, 20.297], [7.33, 2.648, 22.472], [5.71, 3.862, 20.47], [8.831, 10.409, 18.996], [9.086, 5.498, 24.483], [9.033, 1.122, 20.589], [7.336, 5.175, 22.667], [5.068, 6.685, 17.629], [10.137, 5.327, 15.236], [7.175, 9.144, 19.02], [2.725, 4.424, 16.533], [3.641, 7.877, 17.074], [6.56, 3.624, 15.448], [5.374, 9.982, 17.103], [6.147, 10.151, 14.453], [1.613, 5.779, 14.474], [1.821, 7.644, 13.827], [6.386, 3.985, 13.558], [7.663, 3.722, 18.528], [9.752, 9.043, 16.081], [0.725, 8.083, 15.362], [7.951, 4.672, 15.819], [5.117, 2.0, 15.811], [3.643, 4.008, 18.806], [6.548, 0.386, 16.007], [2.301, 1.894, 16.729], [5.482, 4.167, 16.959], [4.096, 8.807, 18.905], [0.063, 7.688, 12.981], [3.857, 2.8, 17.074], [8.181, 10.148, 16.769], [4.44, 9.269, 14.178]]}, "run_times": ["melt and quench of 2 cells with the learned potential PET-MAD, 64 runs (168 atoms): 2,199 to 11,601 s each on 4 vCPUs (AMD EPYC, Intel Xeon).", "r²SCAN relaxation, 127 runs (168 atoms): 124 to 690 s each on 16 vCPUs (AMD EPYC, Intel Xeon).", "HSE06 single point, 4 runs (168 atoms): 436 to 1,161 s each on 16 vCPUs (AMD EPYC, Intel Xeon)."]}